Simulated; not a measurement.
{"formula": "Bi2W2O9", "space_group": "Pbcn", "property": "Seebeck coefficient against doping and temperature", "of": {"carriers": "electrons"}, "method": {"name": "Boltzmann equation at a constant relaxation time, on r²SCAN's bands with spin–orbit coupling", "program": "The DFT code and BoltzTraP2 26.3.1", "known_error": "In our only tests with gaps over 1 eV in r²SCAN, on three oxides and TiCoSb, whose gaps reach 2.2 eV, it fell short of all 14 measured coefficients, typically by a third. Our checks add no k-points between the lines that a note describes, so a value can occasionally be off by several times what they show, above all where many bands cross near an edge, as in a supercell."}, "notes": ["Each mass is that of one parabolic band with as many electrons and the same conductivity or Seebeck coefficient.", "While one sign of carrier conducts, the coefficient depends on how the relaxation time changes with energy, and not on its length. The second set of values has scattering in proportion to the density of states, which in doped crystals missed measurements by more, nearly always falling short, and sometimes had the wrong sign.", "The highest power factor is sought among the dopings of 10¹⁷ to 10²¹ per cm³ that give the coefficient the carriers' own sign, and leave the Fermi level within 0.5 eV of the gap.", "Doping only moves the Fermi level in the static crystal's bands, which is crude at 10²¹ per cm³. Phonon drag and polarons are left out, and whether the crystal can be so doped or so heated isn't calculated."], "caution": "Some of these results are doubtful; see the notes after them.", "structure": {"cell": {"a": 23.837, "b": 5.437, "c": 5.458}, "sites": [["Bi", "8d", 0.1963, 0.2282, 0.134], ["W", "8d", 0.0764, 0.2543, 0.6666], ["O", "4c", 0, 0.6911, 0.25], ["O", "8d", 0.0655, 0.0423, 0.4256], ["O", "8d", 0.0879, 0.4695, 0.9937], ["O", "8d", 0.1514, 0.1809, 0.7269], ["O", "8d", 0.2498, 0.0121, 0.414]], "relaxed_in": "r²SCAN", "starting_structure": "a measured one from the Crystallography Open Database"}, "values": {"net_doping_per_cm3": [1e+18, 1e+19, 1e+20, 1e+21], "seebeck_coefficient_microvolt_per_K": {"300 K": [-576, -378, -181, -45], "600 K": [-646, -448, -252, -94], "900 K": [-702, -504, -308, -138]}, "seebeck_coefficient_with_scattering_by_density_of_states_microvolt_per_K": {"300 K": [-560, -362, -164, 0], "600 K": [-614, -415, -216, -34], "900 K": [-653, -454, -256, -71]}, "seebeck_coefficient_by_axis_microvolt_per_K": {"a": {"300 K": [-644, -448, -271, null], "600 K": [null, null, null, null], "900 K": [null, null, null, null]}, "b": {"300 K": [-570, -372, -174, -49], "600 K": [-640, -442, -247, -100], "900 K": [-701, -503, -308, -143]}, "c": {"300 K": [-580, -382, -185, -41], "600 K": [-649, -451, -254, -89], "900 K": [-701, -503, -307, -132]}}, "conductivity_over_relaxation_time_1e18_per_ohm_m_s": {"300 K": [0.027, 0.27, 2.6, 16], "600 K": [0.022, 0.21, 2.1, 15], "900 K": [0.018, 0.17, 1.7, 14]}, "conductivity_over_relaxation_time_by_axis_1e18_per_ohm_m_s": {"a": {"300 K": [9.5e-05, 0.00095, 0.01, null], "600 K": [null, null, null, null], "900 K": [null, null, null, null]}, "b": {"300 K": [0.034, 0.34, 3.3, 18], "600 K": [0.026, 0.26, 2.5, 18], "900 K": [0.021, 0.21, 2.0, 16]}, "c": {"300 K": [0.045, 0.45, 4.4, 30], "600 K": [0.038, 0.38, 3.7, 27], "900 K": [0.031, 0.31, 3.0, 24]}}, "fermi_level_above_the_conduction_band_bottom_eV": {"300 K": [-0.12, -0.06, 0.01, 0.17], "600 K": [-0.29, -0.17, -0.04, 0.15], "900 K": [-0.48, -0.3, -0.11, 0.11]}, "conductivity_mass_in_electron_masses": {"300 K": [1.1, 1.1, 1.1, 1.8], "600 K": [1.3, 1.3, 1.4, 1.9], "900 K": [1.6, 1.6, 1.7, 2.1]}, "seebeck_mass_in_electron_masses": {"300 K": [1.9, 1.9, 1.7, 1.5], "600 K": [1.6, 1.6, 1.6, 1.7], "900 K": [1.7, 1.7, 1.7, 1.8]}, "highest_power_factor_over_relaxation_time_1e10_W_per_m_K2_s": {"300 K": 8.3, "600 K": 16, "900 K": 26}, "doping_at_that_power_factor_per_cm3": {"300 K": 1e+20, "600 K": 3e+20, "900 K": 8e+20}, "seebeck_coefficient_at_that_power_factor_microvolt_per_K": {"300 K": -177, "600 K": -169, "900 K": -149}, "gap_of_these_bands_eV": 2.72}, "ground_state": {"method": "r²SCAN", "program": "dft", "energy_above_hull_meV_per_atom": 0, "magnetic_order": "none"}, "notes_on_the_results": {"notes": ["The bands have a gap of 2.72 eV, against a gap of 2.82 eV without spin–orbit coupling.", "The sums count the calculated bands' states within 1.2 eV of the band edges, with BoltzTraP2's limit on the Fermi function's argument (fd._FD_XMAX) set to 60. For the second set, our script finds the mean squared velocity at each energy in bins of 0.005 meV, on up to eight randomly shifted k-meshes.", "BoltzTraP2 interpolated the bands from 603 k-points that symmetry leaves distinct, and misses further points near the edges by about 1 meV. The crystal's lattice planes lie up to 23.8 Å apart, so each k-point near a band edge was put on a line of 16 across the zone, at right angles to those planes. As a check, the sums were repeated with lines of half as many, and with a Fourier series that is smoother from one line to the next, each time with other random shifts. That changes the given tables of Seebeck coefficients and conductivities by 4% or less, with a coefficient's size taken as at least 86 μV/K and at most 500. Any that it changes by over 5%, or doesn't give, is null, as is an axis's coefficient wherever its conductivity is. So is any mass or power factor that rests on one, or itself changes by over 10%, or whose best doping isn't settled.", "The values without an axis are for grains of all orientations side by side. It can conduct under 5% as well along a as it does at best, so the coefficient there is of little use.", "The remaining notes are on the crystal's structure and ground state.", "Without spin–orbit coupling, a wide gap in r²SCAN of an oxide of Bi is typically within about 10% of the measured edge of absorption."]}, "run_times": {"this_property": ["r²SCAN+SOC single point with band energies, 3 runs (52 atoms, 18 k-points): from 77 s (bands at 18 k-points) to 4.1 min (bands at 88 k-points) on 16 vCPUs (AMD EPYC), summing to 6.7 min.", "r²SCAN+SOC single point with band energies, 6 runs (52 atoms, 18 k-points): from 4.5 min (bands at 84 k-points) to 10 min (bands at 83 k-points) on 16 vCPUs (Intel Xeon), summing to 46 min.", "BoltzTraP2, band interpolation and Boltzmann transport, 3 runs (52 atoms, 41 bands): from 29 s (335 irreducible k-points) to 1.7 min (603 irreducible k-points) on 4 vCPUs (AMD EPYC), summing to 3.4 min.", "Together these used 14 vCPU-hours."]}}